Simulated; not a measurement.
{"formula": "Mg6Rh", "space_group": "Cmcm", "property": "orbital make-up of the electronic states", "method": {"name": "r²SCAN, with Löwdin's projections of the states", "program": "our DFT code", "known_error": "In our tests on 61 crystals, our DFT code and VASP agreed within 0.05 eV on a centre and 1 point on a share nine times in ten, but another choice of orbitals often changes a share by 10 to 60% of itself, and typically moves a centre by 0.1 eV, or by 0.3 for an early metal's d and 0.7 for a metal's p."}, "notes": ["Our DFT code projects the states on free atoms' orbitals, made orthogonal by Löwdin's method, and our own script averages over energy, so counts and shares are approximate.", "A shell's centre is the mean energy of the middle 80% of its filled states, over all its element's atoms, and its marks are the means around their 10% and 90% points. Its count includes its share of the bonds, so a formally empty shell has one too.", "Energies are from the Fermi level, and states are counted down to −12 eV. A shell may have gaps between its marks, so its centre is a mean and needn't be a level. Weight in a distant band can pull a mark far out, and the centre too.", "Densities of states are of both spins, and are converged to about 5%, except beside narrow peaks and in dips. Those at the Fermi level are averaged over about 0.1 eV, so beside a steep edge they take in its tail."], "caution": "Some of these results are doubtful; see the notes after them.", "structure": {"cell": {"a": 8.413, "b": 7.417, "c": 9.108}, "sites": [["Mg", "8e", 0.1729, 0, 0], ["Mg", "8f", 0, 0.3326, 0.0856], ["Mg", "8g", 0.1839, 0.7125, 0.25], ["Rh", "4c", 0, 0.0321, 0.25]], "relaxed_in": "r²SCAN", "starting_structure": "a calculated one from the Alexandria database"}, "values": {"filled_shells": {"Rh 4d": {"electrons_per_atom": 9.1, "centre_eV": -2.12, "lower_mark_eV": -3.1, "upper_mark_eV": -1.2}}, "states_at_the_fermi_level_per_eV_per_atom": 0.43, "mean_states_per_eV_per_atom_in_ranges_from_the_fermi_level": {"−1.5 to 0 eV": 0.45, "−0.3 to 0 eV": 0.43, "0 to 0.3 eV": 0.41, "0 to 1.5 eV": 0.34}, "shares_at_the_fermi_level_percent": {"Rh 4d": 14, "the rest": 86}, "states_at_the_fermi_level_per_eV_per_atom_of_its_element": {"Rh 4d": 0.42}}, "ground_state": {"method": "r²SCAN", "program": "our DFT code", "energy_above_hull_meV_per_atom": 38, "magnetic_order": "none"}, "notes_on_the_results": {"notes": ["Within 1.5 eV of the Fermi level the density of states, per eV and atom and averaged over about 0.1 eV, is highest (0.63) at the lower end of that range. Within 1.5 eV of the Fermi level it is lowest (0.26) at +1.20 eV.", "The rest of the states lies in shells that aren't named, such as most elements' outer s, or in no orbital, as between the atoms. At the Fermi level it is so large that the named shells are a poor description. Most metals' empty p shells aren't projected on, so their neighbours' counts and shares take in part of that weight."]}, "run_times": {"this_property": ["Our DFT code, r²SCAN single point with density of states (14 atoms, 196 k-points, 1,152-point k-mesh for the density of states): 38 s on 16 vCPUs (AMD EPYC)."]}}